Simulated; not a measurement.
{"formula": "CaRuO3", "space_group": "R-3", "property": "effective masses", "method": {"name": "r²SCAN without spin–orbit coupling or phonons, as the bare bands' conductivity masses, averaged over each edge's carriers at 300 K", "program": "The DFT code and BoltzTraP2 26.3.1"}, "notes": ["A carrier's mass is the harmonic mean over directions.", "The distance to the next band is the least at one k-point, among the states within 0.1 eV of the edge.", "The moments are held in their order, which a real crystal may have lost at 300 K. Another order, even of nearly the same energy, can halve or double a heavy mass.", "Coordinates of k are in the reciprocal axes of the conventional cell.", "The remaining notes are on the crystal's structure and ground state.", "r²SCAN can choose the wrong magnetic order, or give one to a crystal that really has none."], "caution": "Some of these results are doubtful; see the notes after them.", "structure": {"cell": {"a": 5.417, "c": 14.753}, "sites": [["Ca", "6c", 0, 0, 0.1364], ["Ru", "6c", 0, 0, 0.3383], ["O", "18f", 0.013, 0.3907, 0.9262]], "relaxed_in": "r²SCAN", "starting_structure": "a calculated one from the Open Quantum Materials Database"}, "values": {"electron_mass_mₑ": 16, "electron_masses_by_direction_mₑ": {"in the ab plane": 12, "along c": 41}, "electron_density_of_states_mass_mₑ": 33, "effective_density_of_conduction_states_at_300_K_per_cm3": 4.7e+21, "conduction_bottom_at": "near k = (0, 0, 1)", "distance_to_the_next_conduction_band_of_its_spin_eV": 0.0, "hole_mass_mₑ": 5.6, "hole_masses_by_direction_mₑ": {"in the ab plane": 11, "along c": 2.9}, "hole_density_of_states_mass_mₑ": 12, "effective_density_of_valence_states_at_300_K_per_cm3": 1e+21, "valence_top_at": "near k = (0.18, −0.17, 1.5)", "distance_to_the_next_valence_band_of_its_spin_eV": 0.69}, "ground_state": {"method": "r²SCAN", "program": "dft", "energy_above_hull_meV_per_atom": 89, "magnetic_order": "antiferromagnetic", "kind_of_order_is_decided_in_this_method": false}, "notes_on_the_results": {"notes": ["HSE06 puts the conduction bottom near k = (0.24, 0.43, 0), so the electrons' masses may differ from these.", "The gap of these bands, 0.63 eV, is well under HSE06's, 2.17, so their edges may be other states than the real ones, or have other shapes.", "The remaining notes are on the crystal's structure and ground state.", "The crystal lies 89 meV per atom above another structure of this formula, a measured one (COD 1533864) in space group Pnma.", "The magnetic order is undecided, since the states that were compared may fill their orbitals differently.", "Without a U, the gap in r²SCAN of a compound with moments on an open d shell can be several times too narrow.", "The ground state leaves out spin–orbit coupling, which is strong on Ru, and can change or remove the moments, and with them the order and any gap."], "on_the_method": {"known_error": "We have no test on magnets or on bands as narrow as its electrons' and holes', whose masses depend strongly on the functional, and whose real carriers often hop as small polarons."}}, "run_times": {"this_property": ["r²SCAN single point with band energies, 5 runs (10 atoms, 7×7×7 k-mesh, spin-polarised): from 8 s (bands at 2 k-points) to 29 s (bands at 320 k-points) on 16 vCPUs (AMD EPYC), summing to 97 s.", "BoltzTraP2, band interpolation and Boltzmann transport (10 atoms, 6 bands, 315 irreducible k-points): 6 s on 4 vCPUs (AMD EPYC).", "Together these used 26 vCPU-minutes."]}}